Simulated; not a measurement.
{"formula": "MgTe", "space_group": "P4/m", "property": "relaxed structure and formation energy", "method": {"name": "r²SCAN+rVV10", "program": "dft"}, "notes": ["A learned potential took the relaxation's first steps, and DFT finished it. No distortion of lower symmetry was looked for, except any that an order of spins or orbitals brings, so the crystal may be unstable against one.", "The values with spin–orbit coupling rest on a further run, with no atom moved. All the others leave it out.", "The hull is built from a list of measured and predicted phases of these elements, in the same method. Most of those were relaxed by a learned potential and then loosely by DFT, which in a few left the potential's cell as it was.", "A label such as Mg1 counts that element's sites, in the structure's order.", "The formation energy is relative to hcp Mg and trigonal Te.", "The gap in r²SCAN+rVV10 is typically 20 to 30% too narrow, by our tests.", "With spin–orbit coupling a gap in r²SCAN+rVV10 is usually too narrow, so it needn't be nearer the real one than the gap without."], "values": {"formation_energy_eV_per_atom": -0.909, "energy_above_hull_meV_per_atom": 120, "cohesive_energy_eV_per_atom": 3.07, "band_gap_eV": 3.33, "gap_is_direct": true, "least_direct_gap_eV": 3.33, "density_g_per_cm3": 2.94, "volume_Å3_per_atom": 42.84, "magnetic_order": "none", "formation_energy_with_spin_orbit_eV_per_atom": -0.9, "band_gap_with_spin_orbit_eV": 3.14, "least_direct_gap_with_spin_orbit_eV": 3.14, "dimensions_of_bonding": 3, "is_polar": false, "nearest_neighbours_Å": {"Mg–Te": 2.76}, "neighbours": {"Mg1": "4 Te (3 at 2.78 and 1 at 2.90 Å) [MgTe₄ tetrahedron, angles 101 to 117°]", "Mg2": "4 Te (1 at 2.76, 2 at 2.79 and 1 at 2.81 Å) [MgTe₄ tetrahedron, angles 103 to 119°]", "Te1": "4 Mg (1 at 2.78, 2 at 2.79 and 1 at 2.90 Å)", "Te2": "4 Mg (1 at 2.76, 2 at 2.78 and 1 at 2.81 Å)"}, "shortest_distances_of_other_pairs_Å": {"Mg–Mg": 3.38}, "lowest_mixture_of_other_formulas": [{"formula": "MgTe2", "space_group": "Pa-3", "share_of_atoms": 0.75, "formation_energy_eV_per_atom": -0.716, "structure_is_from": "the Materials Project"}, {"formula": "Mg", "share_of_atoms": 0.25}], "energy_above_that_mixture_meV_per_atom": -373}, "measured": ["Measured on MgTe (phase not stated): band gap 3.5 eV (approximate value).", "Measured on MgTe (F-43m): band gap 3.6 eV.", "Measured on MgTe (phase not stated): band gap 3.5 eV (approximate).", "Measured on MgTe (phase not stated): band gap 3.49 eV.", "Measured on MgTe (phase not stated): cohesive energy 571 kJ/mol (heats of formation).", "Measured on MgTe (phase not stated): cohesive energy 2.86 eV per atom (heats of formation).", "Measured on MgTe (phase not stated): cohesive energy 132 kcal/mol (four-coordinate structure).", "Measured on MgTe (wurtzite, P63mc): density 3.85 g/cm³.", "Measured on MgTe (wurtzite, P63mc): density 3.86 g/cm³ (calculated (X-ray) density).", "Measured on MgTe (hexagonal, P63mc): density 3.86 g/cm³.", "Measured on MgTe (phase not stated): formation enthalpy -50 kcal/mol (298 K).", "Measured on MgTe (wurtzite, P63mc): formation enthalpy -209.3 kJ/mol, or -1.085 eV/atom (298 K).", "Measured on MgTe (phase not stated): formation enthalpy -209.3 kJ/mol (298.15 K).", "Measured on MgTe (P63mc): volume 32.42 Å³/atom (diffraction).", "Measured on MgTe (P63mc): volume 33.00 Å³/atom (diffraction)."], "structure": {"cell": {"a": 12.214, "c": 4.595}, "sites": [["Mg", "4j", 0.0726, 0.3822, 0], ["Mg", "4k", 0.1261, 0.7146, 0.5], ["Te", "4j", 0.1635, 0.5908, 0], ["Te", "4k", 0.1021, 0.2581, 0.5]], "relaxed_in": "r²SCAN+rVV10", "before_relaxation": {"source": "a calculated one from the Alexandria database", "space_group": "P4/m", "cell": {"a": 12.399, "c": 4.639}, "sites": [["Mg", "4j", 0.0736, 0.3839, 0], ["Mg", "4k", 0.1228, 0.7168, 0.5], ["Te", "4j", 0.1605, 0.5933, 0], ["Te", "4k", 0.1048, 0.2607, 0.5]]}}, "notes_on_the_results": {"notes": ["Through its 4 Te, Mg1 shares edges with 3 Mg, and corners with 6 Mg (Mg–Te–Mg 112 to 116°). Through its 4 Te, Mg2 shares edges with 2 Mg, and corners with 8 Mg (Mg–Te–Mg 111 to 151°).", "The crystal lies 120 meV per atom above another structure of this formula, a measured one (COD 1538744) in space group P6_3mc. That structure has a formation energy of −1.029 eV per atom and 33.2 Å³ per atom, and is listed with 4 atoms in its primitive cell. On its own mesh of k-points, that structure's gap is 3.2 eV in r²SCAN+rVV10.", "No moments survive from a start with parallel spins.", "The band gap is direct, at Γ."], "on_the_method": {"known_error": "On compounds with a large volume per atom in our tests, it missed measured formation enthalpies by 0.06 eV per atom and volumes by 1.7% on average. Its competing phases and elements may have used any of our builds. Put on one zero, their energies agreed within 0.13 meV per atom in nine of ten, but about one magnetic run in fifty ended in another state."}}, "run_times": {"relaxation_and_ground_state": ["The learned potential PET-MAD, first guess at the structure, which DFT may not use (16 atoms): 14 s on 4 vCPUs (Intel Xeon).", "r²SCAN+rVV10 single point, 2 runs (16 atoms, 12 k-points): 8 s and 29 s (spin-polarised) on 4 vCPUs.", "r²SCAN+rVV10 relaxation, 2 runs (16 atoms): 14 s (12 k-points, 6 steps) and 28 s (72 k-points, 2 steps) on 16 vCPUs (Intel Xeon).", "r²SCAN+rVV10 single point with band energies (16 atoms, 12 k-points, bands at 24 k-points): 12 s on 16 vCPUs (Intel Xeon).", "r²SCAN+rVV10 single point with band energies (16 atoms, 12 k-points, bands at 3 k-points): 25 s on 4 vCPUs (Intel Xeon).", "r²SCAN+rVV10+SOC single point with band energies, 2 runs (16 atoms, 12 k-points): 15 s (bands at 7 k-points) and 26 s (with a search for the band edges over many further k-points) on 16 vCPUs (Intel Xeon).", "Together these used 30 vCPU-minutes."]}}